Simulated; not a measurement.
{"formula": "KInSe2", "space_group": "C2/c", "property": "relaxed structure and ground state", "method": {"name": "revPBE+D3", "program": "dft", "in_general": "The crystal is relaxed with density functional theory in a plane-wave PAW code, using revPBE+D3, with spin. That is revPBE, a GGA functional, with the D3(BJ) correction for dispersion forces. DFT starts from a learned potential's guess (PET-MAD or PET-OMat) where that lies near the starting structure, and from the starting structure too where the guess goes far. A few collinear magnetic orders are tried wherever a moment survives, and the relaxation keeps the starting symmetry unless such an order lowers it. All this is at 0 K, for perfectly ordered crystals, without zero-point energy, spin–orbit coupling or a Hubbard U."}, "structure": {"cell": {"a": 11.395, "b": 11.414, "c": 15.078, "beta": 95}, "sites": [["K", "8f", 0.0018, 0.143, 0.3882], ["K", "8f", 0.2436, 0.3919, 0.1223], ["In", "8f", 0.1102, 0.2201, 0.6469], ["In", "8f", 0.1384, 0.4673, 0.8447], ["Se", "4e", 0, 0.3901, 0.25], ["Se", "4e", 0, 0.9178, 0.25], ["Se", "8f", 0.044, 0.3319, 0.9565], ["Se", "8f", 0.2127, 0.0773, 0.5438], ["Se", "8f", 0.2359, 0.151, 0.2624]], "relaxed_in": "revPBE+D3", "starting_structure": "a measured one from the Crystallography Open Database", "before_relaxation": {"space_group": "C2/c", "cell": {"a": 11.414, "b": 11.41, "c": 15.586, "beta": 100.6}, "sites": [["K", "8f", 0.0329, 0.1867, 0.3866], ["K", "8f", 0.2174, 0.4385, 0.1175], ["In", "8f", 0.1005, 0.1884, 0.656], ["In", "8f", 0.1477, 0.4368, 0.8438], ["Se", "4e", 0, 0.425, 0.25], ["Se", "4e", 0, 0.9499, 0.25], ["Se", "8f", 0.0493, 0.3126, 0.9466], ["Se", "8f", 0.2007, 0.0619, 0.5547], ["Se", "8f", 0.2372, 0.1881, 0.2497]]}}, "values": {"volume_Å3_per_atom": 30.52, "density_g_per_cm3": 4.24, "formation_energy_eV_per_atom": -0.894, "band_gap_eV": 1.57, "least_direct_gap_eV": 1.57, "magnetic_order": "none"}, "measured": ["Measured at an unlisted temperature: a = 11.414 Å, b = 11.410 Å, c = 15.586 Å and β = 100.60° (Hua Hsueh Hsueh Pao 58, 1005, 2000; COD 1526917). The relaxed volume is 2.1% smaller. In the measured cell, the relaxed fractional coordinates put the farthest atom 0.61 Å from its measured place."], "notes_on_the_results": {"notes": ["Relaxed KInSe₂: space group C2/c, 32 atoms in the primitive cell, 30.52 Å³ per atom, 4.24 g/cm³", "Neighbours: K1 has 7 Se at 3.26 to 3.71 Å. K2 has 7 Se at 3.30 to 3.78 Å. In1 and In2 have 4 Se at 2.58 to 2.62 Å [InSe₄ tetrahedron, angles 99 to 118°]. Se1, Se2 and Se5 have 2 In at 2.59 to 2.62 Å (103 to 106° apart) and 4 K at 3.31 to 3.51 Å. Se3 has 2 In at 2.58 and 2.59 Å (102° apart) and 3 K (1 at 3.26, 1 at 3.30 and 1 at 3.78 Å). Se4 has 2 In at 2.60 Å (103° apart) and 3 K (1 at 3.30, 1 at 3.35 and 1 at 3.71 Å). The shortest K–In distance is 3.94 Å and K–K 3.98 Å.", "DFT ends in this structure from a learned potential's guess, which lay near the starting structure.", "Formation energy: −0.894 eV per atom, from bcc K (space group Im-3m), fcc In (space group Fm-3m, not its usual form) and trigonal Se (space group P3_121).", "Magnetism: no moments survive from a start with parallel spins.", "Band gap (revPBE+D3): 1.57 eV, direct, at Γ."]}, "run_times": {"this_calculation": ["The learned potential PET-MAD, first guess at the structure, which DFT may not use (32 atoms): 15 s on 4 vCPUs (AMD EPYC).", "revPBE+D3 single point, 2 runs (32 atoms): 12 s (12 k-points, spin-polarised) and 25 s (48 k-points) on 16 vCPUs (AMD EPYC).", "revPBE+D3 relaxation, 2 runs (32 atoms, 12 k-points): 6 s (2 steps) and 28 s (10 steps) on 16 vCPUs (AMD EPYC).", "revPBE+D3 single point with band energies, 3 runs (32 atoms, 12 k-points): from 13 s (bands at 20 k-points) to 28 s (bands at 58 k-points) on 16 vCPUs (AMD EPYC), summing to 56 s.", "s-dftd3, D3 dispersion energies at several volumes (32 atoms): 1 s on 4 vCPUs (AMD EPYC).", "Together these used 35 vCPU-minutes."]}}